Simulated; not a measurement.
{"formula": "Ta5Al4", "space_group": "P6_3/mcm", "property": "electric field gradients and quadrupole couplings", "method": {"name": "r²SCAN", "program": "dft", "known_error": "In our tests on 74 crystals, 83 quadrupole couplings of various elements lay typically 10% from the measured ones, and within 25% four times in five, though small ones can be far off."}, "notes": ["The gradients are for atoms at rest. Vzz is the tensor's principal value of largest size. A coupling is the size of eQVzz/h, for the isotope's tabulated quadrupole moment Q (Stone, IAEA, INDC(NDS)-0833, 2021). A site's number counts its element's sites in the structure's order.", "Spin–orbit coupling is left out, which can move the gradients at and beside Ta. In our tests it moved some heavy elements' by next to nothing, and Bi's in Bi₂Se₃ by over half."], "caution": "Some of these results are doubtful; see the notes after them.", "structure": {"cell": {"a": 7.977, "c": 5.445}, "sites": [["Ta", "4d", "1/3", "2/3", 0], ["Ta", "6g", 0.2805, 0, 0.25], ["Al", "2b", 0, 0, 0], ["Al", "6g", 0.6143, 0, 0.25]], "relaxed_in": "r²SCAN", "starting_structure": "a calculated one from the Alexandria database"}, "values": {"sites": {"Ta1": {"Vzz_1e21_V_per_m2": -16.7, "asymmetry": 0.0, "isotope": "181Ta", "quadrupole_coupling_size_MHz": 1278, "highest_NQR_line_MHz": 274}, "Ta2": {"Vzz_1e21_V_per_m2": -7.24, "asymmetry": 0.36, "isotope": "181Ta", "quadrupole_coupling_size_MHz": 555, "highest_NQR_line_MHz": 117}, "Al1": {"Vzz_1e21_V_per_m2": 0.43, "asymmetry": 0.0, "Vzz_axis": "along c (towards a neighbouring Al)", "isotope": "27Al", "quadrupole_coupling_size_MHz": 1.52, "highest_NQR_line_MHz": 0.455}, "Al2": {"Vzz_1e21_V_per_m2": -1.5, "asymmetry": 0.69, "Vzz_axis": "at right angles to c", "isotope": "27Al", "quadrupole_coupling_size_MHz": 5.33, "highest_NQR_line_MHz": 1.48}}}, "ground_state": {"method": "r²SCAN", "program": "dft", "energy_above_hull_meV_per_atom": 78, "magnetic_order": "none"}, "notes_on_the_results": {"notes": ["By Löwdin's projections, Al1's p orbital along the axis of Vzz holds 0.74 electrons, and the two across it 0.79 each on average; Al2's p orbital along the axis of Vzz holds 0.89 electrons, and the two across it 0.79 each on average. These counts move charge from anions to cations, so they compare only between sites with like neighbours, and to about 0.03 electron. In our tests an imbalance of under 0.2 electron followed the gradient poorly.", "At Ta1 and Ta2, a coarser mesh of k-points may change the gradient by up to a quarter, or by 0.04 × 10²¹ V/m² where it is small."]}, "run_times": {"this_property": ["r²SCAN single point with electric field gradients, 2 runs (18 atoms): 5 s (441 k-points) and 7 s (768 k-points) on 16 vCPUs (AMD EPYC).", "r²SCAN single point (18 atoms, 441 k-points): 19 s on 16 vCPUs (Intel Xeon).", "Together these used 8.3 vCPU-minutes."]}}